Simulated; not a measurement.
{"formula": "Ra2LuNpO6", "space_group": "Fm-3m", "property": "effective masses", "method": {"name": "r²SCAN without spin–orbit coupling or phonons, as the bare bands' conductivity masses, averaged over each edge's carriers at 300 K", "program": "The DFT code and BoltzTraP2 26.3.1"}, "notes": ["The distance to the next band is the least at one k-point, among the states within 0.1 eV of the edge.", "The masses are averaged over magnetic domains.", "r²SCAN puts lutetium's filled 4f level too high, so it may form the valence top here or mix into it, where a real crystal's doesn't.", "The moments are held in their order, which a real crystal may have lost at 300 K. Another order, even of nearly the same energy, can halve or double a heavy mass.", "In reality an actinide's 5f bands are much changed by spin–orbit coupling and by correlation, which are left out, so the figures for any edge that is made of them are only a rough guide.", "The remaining notes are on the crystal's structure and ground state.", "Nearly all the compounds of Ra from which the hull is built are copies of like elements' compounds, so a missing competing phase is likelier than usual.", "A partly filled 5f shell has several states in r²SCAN, and a calculation can end in one that is up to 0.1 eV per atom above the lowest, with another gap and another ranking of the magnetic orders.", "The ground state's moments on neptunium are the spins alone, without the orbital moments that spin–orbit coupling brings. The real moments on neptunium, and their order, may be quite different, or they may vanish.", "r²SCAN puts the filled 5f levels of neptunium too high and the empty ones too low, so the real gap may be much wider than r²SCAN's, as it was by 1.5 to 2 eV in our tests of three dioxides.", "With spin–orbit coupling a gap in r²SCAN is usually too narrow, so it needn't be nearer the real one than the gap without.", "r²SCAN can choose the wrong magnetic order, or give one to a crystal that really has none."], "caution": "Some of these results are doubtful; see the notes after them.", "structure": {"cell": {"a": 8.717}, "sites": [["Ra", "8c", 0.25, 0.25, 0.25], ["Lu", "4a", 0, 0, 0], ["Np", "4b", 0.5, 0.5, 0.5], ["O", "24e", 0.2537, 0, 0]], "relaxed_in": "r²SCAN", "starting_structure": "a guess, made by putting other elements into another crystal's structure, with its cell estimated from like compounds, by learned potentials and a fit to DFT's volumes"}, "values": {"electron_mass_mₑ": 28, "electron_density_of_states_mass_mₑ": 26, "effective_density_of_conduction_states_at_300_K_per_cm3": 3.3e+21, "distance_to_the_next_conduction_band_of_its_spin_eV": 0.0, "hole_mass_mₑ": 6.0, "hole_density_of_states_mass_mₑ": 5.6, "effective_density_of_valence_states_at_300_K_per_cm3": 3.3e+20, "distance_to_the_next_valence_band_of_its_spin_eV": 0.63}, "ground_state": {"method": "r²SCAN", "program": "dft", "energy_above_hull_meV_per_atom": 0, "magnetic_order": "antiferromagnetic"}, "notes_on_the_results": {"notes": ["Two bands of one spin meet at the conduction bottom, to within 5 meV.", "The gap of these bands, 1.08 eV, is well under HSE06's, 3.05, so their edges may be other states than the real ones, or have other shapes.", "The magnetic cell is twice as large as the crystal's primitive cell. That folds the bands, so the next band can be the same one, brought from another wavevector.", "The remaining notes are on the crystal's structure and ground state.", "In its magnetic order, a distortion strains the crystal by up to 0.4% and shifts atoms by up to 0.01 Å, which is averaged out in the structure that is given."], "on_the_method": {"known_error": "We have no test on magnets or on bands as narrow as its electrons' and holes', whose masses depend strongly on the functional, and whose real carriers often hop as small polarons."}}, "run_times": {"this_property": ["r²SCAN single point with band energies, 4 runs (20 atoms, 108 k-points, spin-polarised): from 21 s (bands at 28 k-points) to 2.6 min (bands at 320 k-points) on 16 vCPUs, summing to 5.6 min.", "BoltzTraP2, band interpolation and Boltzmann transport (20 atoms, 14 bands, 82 irreducible k-points): 6 s on 4 vCPUs (AMD EPYC).", "Together these used 91 vCPU-minutes."]}}